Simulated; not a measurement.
{"formula": "SrCu2Zn4", "space_group": "I4/mmm", "property": "relaxed structure and formation energy", "method": {"name": "r²SCAN", "program": "dft", "known_error": "On alloys and other crystals with few anions or none in our tests, it missed measured formation enthalpies by 0.05 eV per atom and volumes by 1.5% on average. Its competing phases and elements may have used any of our builds. Put on one zero, their energies agreed within 0.13 meV per atom in nine of ten, but about one magnetic run in fifty ended in another state."}, "notes": ["A learned potential took the relaxation's first steps, and DFT finished it. No distortion of lower symmetry was looked for, except any that an order of spins or orbitals brings, so the crystal may be unstable against one.", "The hull is built from a list of measured and predicted phases of these elements, in the same method. Most of those were relaxed by a learned potential and then loosely by DFT, which in a few left the potential's cell as it was.", "In our tests the cohesive energies of 22 transition metals missed by 0.4 eV per atom on average, and a compound carries its elements' errors in proportion.", "The states at the Fermi level are averaged over about 0.1 eV.", "The formation energy is relative to fcc Sr (ferromagnetic in r²SCAN, unlike the real metal; the moments lower that metal by about 8 meV per Sr atom), fcc Cu and hcp Zn.", "Our list of phases has no other structure of this formula, so none was compared."], "structure": {"cell": {"a": 6.651, "c": 5.111}, "sites": [["Sr", "2a", 0, 0, 0], ["Cu", "4d", 0, 0.5, 0.25], ["Zn", "8h", 0.3094, 0.3094, 0]], "relaxed_in": "r²SCAN", "before_relaxation": {"source": "a calculated one from the Alexandria database", "space_group": "I4/mmm", "cell": {"a": 6.743, "c": 5.182}, "sites": [["Sr", "2a", 0, 0, 0], ["Cu", "4d", 0, 0.5, 0.25], ["Zn", "8h", 0.309, 0.309, 0]]}}, "values": {"formation_energy_eV_per_atom": -0.107, "energy_above_hull_meV_per_atom": 104, "cohesive_energy_eV_per_atom": 2.32, "band_gap_eV": 0.0, "states_at_fermi_level_per_eV_per_atom": 0.3, "unenhanced_sommerfeld_coefficient_mJ_per_K2_per_mol_of_atoms": 0.7, "density_g_per_cm3": 6.99, "volume_Å3_per_atom": 16.15, "magnetic_order": "none", "dimensions_of_bonding": 3, "is_polar": false, "nearest_neighbours_Å": {"Zn–Zn": 2.54, "Cu–Cu": 2.56, "Sr–Zn": 2.91}, "neighbours": {"Sr": "12 Zn (4 at 2.91 and 8 at 3.12 Å)", "Cu": "2 Cu at 2.56 Å and 8 Zn at 2.73 Å", "Zn": "4 Zn (2 at 2.54 and 2 at 2.79 Å), 4 Cu at 2.73 Å and 3 Sr (1 at 2.91 and 2 at 3.12 Å)"}, "shortest_distances_of_other_pairs_Å": {"Sr–Cu": 3.56}, "lowest_mixture_of_other_formulas": [{"formula": "SrCu2Zn3", "space_group": "Cmcm", "share_of_atoms": 0.714, "formation_energy_eV_per_atom": -0.209, "structure_is_from": "Alexandria"}, {"formula": "SrCu2Zn9", "space_group": "I4_1/amd", "share_of_atoms": 0.286, "formation_energy_eV_per_atom": -0.216, "structure_is_from": "Alexandria"}], "energy_above_that_mixture_meV_per_atom": 104}, "notes_on_the_results": {"notes": ["No lower state came from starting with parallel spins.", "Its electrons could fill whole bands, but these overlap the next by at least 1.80 eV."]}, "run_times": {"relaxation_and_ground_state": ["The learned potential PET-MAD, first guess at the structure, which DFT may not use (7 atoms): 7 s on 4 vCPUs (AMD EPYC).", "r²SCAN single point, 5 runs (7 atoms): from 9 s (7×7×7 k-mesh, light settings) to 17 s (768 k-points) on 4 vCPUs (Intel Xeon), summing to 69 s.", "r²SCAN relaxation (7 atoms, 320 k-points, 6 steps): 25 s on 4 vCPUs (Intel Xeon).", "r²SCAN relaxation (7 atoms, 768 k-points, 4 steps): 9 s on 16 vCPUs (Intel Xeon).", "r²SCAN single point with band energies (7 atoms, 360 k-points, bands at 216 k-points): 37 s on 4 vCPUs (Intel Xeon).", "Together these used 12 vCPU-minutes."]}}